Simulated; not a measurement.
{"step": "Ru(EtCp)(dmpd)* + H* → Ru(dmpd)* + EtCpH*", "abbreviations": {"dmpd": "2,4-dimethylpentadienyl, C7H11", "EtCpH": "1-ethylcyclopentadiene, C7H10", "EtCp": "ethylcyclopentadienyl, C7H9"}, "face": "Ru(10-15)", "about": "Part of a network of reactions for the thermal atomic layer deposition of Ru on itself. The slab was cut from the crystal at rev-vdW-DF2's lattice (a = 2.711, c = 4.276 Å), and is 7.2 Å thick, with its lowest 50% of atoms held. It has narrow (0001) terraces, between steps of both close-packed sorts. In rev-vdW-DF2's tests of this slab with Cl, CO and an adatom, a finer k-mesh than the energies' moved an energy of adsorption by up to 0.01 eV (0.6%), a wider cell (where the site was the same) by 0.01 eV (0.6%), and more held layers by 0.13 eV (7.0%), where the percentages are of those energies' mean size.", "method": "Plane-wave PAW DFT in our DFT code. rev-vdW-DF2 made the structures and vibrations, from starts that learned potentials proposed, and r²SCAN+rVV10, optB88-vdW and RPBE are single points on those structures. optB88-vdW is close kin to rev-vdW-DF2, so their agreement shows little, and RPBE has no dispersion, so it binds large fragments too weakly. A star marks what is adsorbed. Each fragment is alone in its cell on a clean face, where a film that grows is crowded and rough. Energies are electronic, with no zero-point energy unless they say so. The slab is Ru100, with its lowest 50 atoms held, in a cell of 1.69 nm² by 25 Å, with a dipole correction. Its k-mesh is 2×2 shifted for structures and 2×2 shifted for energies, which are extrapolated from a Gaussian smearing of 0.2 eV. Each energy had a search for lower electronic states. rev-vdW-DF2's also tested for a magnet, and the other methods have spin only where it found one. Wavenumbers are with the slab held still, so by the reduced mass the stretch of a bond to one of its atoms is too low, by up to about half where that atom is much the lighter. Reactants and products are each at their lowest found, and apart, from runs that aren't among those timed here. For a metal complex that any cycle doses, a whole silane, H2, O2, O3 and N2O, that is only among the forms in which it lands from the gas. Atoms count as bonded within 1.22 times the sum of their covalent radii plus 0.1 Å, and hollows of different stacking aren't told apart.", "search": "The learned potential PET-MAD began 64 scans, and refined the lowest, which it also tried at 24 other places. Another learned potential climbed from 32 copies of the lowest tops. A second search began from a low pose of Ru(EtCp)(dmpd)* that DFT had relaxed. DFT tried 2 of the lowest paths, and a lower one may exist. Moves between sites and conformers are taken to be faster than the step. One calculator jumped between all these structures, which is the likely cause of any warning on its trajectory's energy.", "known_errors": ["Against 15 barriers of small molecules on Ru, Rh, Ir and NiAl, derived from measurements (three are those of functionals that match molecular beams, one of them RPBE), the mean absolute error was 0.41 eV (46% of the mean size) in rev-vdW-DF2, 0.50 (55%) in r²SCAN+rVV10, 0.35 (39%) in optB88-vdW and 0.16 (18%) in RPBE. On average rev-vdW-DF2 put the 7 from the gas 0.56 eV (77%) too low, the 5 splittings on the surface 0.29 eV (31%) too low and the 3 recombinations 0.28 eV (22%) too high. In rev-vdW-DF2, 29 differences between them of over 0.2 eV (0.87 on average) were 58% off, and 86% had the right sign. So rev-vdW-DF2 missed our pass mark (0.2 eV and 25%, with differences under 50% off and 85% right in sign). RPBE met it. Trends between faces are barely tested. No measured case had a halogen, a precursor or a large ligand, or was on Mo or a silicide.", "In all 26 whole reactions that were checked against tabulated enthalpies (of metal halides, carbonyls and RuO₄), all four methods put the way from the gaseous precursor to the film too far uphill, by a mean 1.6 to 1.9 eV a molecule (47% to 57% of the mean size). Their spread doesn't show this error, and how it's shared among the steps is unknown.", "A random 162 steps were searched again on PET-MAD alone, about three times as hard and from another seed. In rev-vdW-DF2 its top was over 0.1 eV lower (about 14% of a typical barrier) in 24, and that much higher in 11. Only 10 of the lower ones were converged saddles that lead to the products, and those were at most 0.5 eV lower.", "As a test of the program alone, VASP made r²SCAN+rVV10 single points on the same structures for 1099 steps of smaller fragments without spin. Its barriers differed from our DFT code's by a mean 0.004 eV (0.6% of their mean size), and by at most 0.03."], "outcome": "On the lowest proposed path DFT couldn't converge this step's saddle, so the barrier is only an estimate, which may be too high or too low. The top is no stationary point: DFT relaxed it with its reacting coordinates held where PET-MAD's path was highest, and with springs on any other bond within the adsorbate that was about to part. Its distances from the slab were held too, as a first relaxation slid away from that point or was otherwise unsound. ", "reaction_energy_eV": {"r²SCAN+rVV10": -1.52, "optB88-vdW": -1.35, "RPBE": -1.11, "signs": "agree"}, "in_rev-vdW-DF2": {"apart": {"Ru(EtCp)(dmpd)*": "Ru to 3 Ru; C to 1 Ru (×4)", "H*": "H to 2 Ru", "Ru(dmpd)*": "Ru to 5 Ru; C to 1 Ru (×3); C to 2 Ru", "EtCpH*": "H to 1 Ru; C to 1 Ru (×4)"}, "at_the_top": {"bonds_to_the_slab_Å": {"Ru1–Ru(s)": [2.51, 2.61, 3.12], "C2–Ru(s)": [2.18], "C5–Ru(s)": [2.35], "C13–Ru(s)": [2.12], "C27–Ru(s)": [2.54], "C34–Ru(s)": [2.2], "H36–Ru(s)": [1.85, 1.9, 1.93]}, "own_bonds_Å": {"C2–C5": 1.42, "C5–C6": 1.51, "Ru1–C10": 2.13, "C5–C10": 1.46, "Ru1–C12": 2.16, "C10–C12": 1.45, "C12–C13": 1.46, "C12–C16": 1.52, "C20–C24": 1.53, "C24–C27": 1.5, "C27–C28": 1.43, "C28–C30": 1.4, "Ru1–C32": 2.11, "C32–H33": 1.16, "C27–C34": 1.43, "C32–C34": 1.48}, "bader_charge_e": -0.7, "bader_charges_e": {"Ru1": 0.35, "C2": -0.15, "C5": -0.07, "C6": 0.03, "C10": -0.13, "C12": -0.07, "C13": -0.17, "C16": 0.01, "C20": 0.03, "C24": 0.06, "C27": -0.07, "C28": -0.03, "C30": -0.08, "C32": -0.26, "C34": -0.2}, "work_function_eV": {"clean": 4.87, "with_it": 4.03}, "d_band_centre_of_the_bonded_atoms_when_clean_eV": -1.41, "largest_move_of_a_slab_atom_Å": 0.12, "wavenumbers_cm-1": "27i 18 54 58 68 70 89 109 117 125 136 150 166 185 202 203 219 231 244 282 304 319 330 352 404 415 423 441 492 533 548 556 573 588 620 625 666 701 704 725 750 774 794 803 824 841 843 860 870 908 923 937 961 961 978 991 993 999 1020 1035 1045 1046 1139 1148 1176 1206 1212 1219 1258 1278 1309 1318 1338 1344 1349 1358 1377 1387 1393 1394 1413 1420 1425 1427 1431 1437 1442 1454 2245 2760 2836 2896 2899 2920 2925 2928 2958 2965 2974 2990 3001 3001 3009 3009 3031 3102 3103 3120"}}, "notes": ["Whatever has over nine atoms other than H is in a wider cell than the rest. Each energy is taken against its own cell's clean slab."], "run_times": ["a search for a fragment's poses with the learned potential PET-MAD (135 atoms): 2,777 s on 16 vCPUs (AMD EPYC).", "a search for a step's saddles with the learned potential PET-MAD, 2 runs (136 atoms): 7,408 to 8,142 s each on 16 vCPUs (AMD EPYC).", "rev-vdW-DF2 search for a saddle and its ends in our DFT code, with the learned potential PET-MAD choosing the steps, 2 runs (136 atoms): 4,975 to 9,820 s each on 16 vCPUs (AMD EPYC, Intel Xeon).", "rev-vdW-DF2 relaxation of a slab in our DFT code (100 atoms): 60 s on 16 vCPUs (AMD EPYC).", "rev-vdW-DF2 single point on a slab in our DFT code, with a search for lower electronic states, 3 runs (100 to 136 atoms): 44 to 722 s each on 16 vCPUs (AMD EPYC).", "r²SCAN+rVV10 single point on a slab in our DFT code, with a search for lower electronic states, 2 runs (100 to 136 atoms): 226 to 400 s each on 16 vCPUs (AMD EPYC).", "optB88-vdW single point on a slab in our DFT code, with a search for lower electronic states, 2 runs (100 to 136 atoms): 54 to 82 s each on 16 vCPUs (AMD EPYC).", "RPBE single point on a slab in our DFT code, with a search for lower electronic states, 2 runs (100 to 136 atoms): 59 to 67 s each on 16 vCPUs (AMD EPYC, Intel Xeon).", "searches for saddles and their ends with a learned potential, and not DFT (136 atoms): 45 s on one shared H100.", "rev-vdW-DF2 relaxation of a held top in our DFT code, with the learned potential PET-MAD choosing the steps (136 atoms): 201 s on 16 vCPUs (Intel Xeon).", "rev-vdW-DF2 force constants of an adsorbate by finite differences in our DFT code, 6 runs (136 atoms): 1,297 to 2,685 s each on 16 vCPUs (AMD EPYC, Intel Xeon)."]}